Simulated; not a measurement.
{"formula": "Bi4MnTe7", "space_group": "C2/m", "property": "band gap and magnetic moments under pressure", "method": {"name": "r²SCAN+rVV10, from cells of slightly less and more volume with the shape and atoms relaxed, at 0 K", "program": "dft", "known_error": "In our tests of r²SCAN on nine mostly stiff crystals without moments, the gap's dE/d ln V was on average 1.0 eV from the measured one and its dE/dP 7 meV per GPa, though a soft crystal's error per GPa can be many times that, and those tests say nothing of a magnet's slopes."}, "notes": ["The remaining notes are on the crystal's structure and ground state.", "A non-collinear magnetic order, of which none was calculated, may be lower.", "The ground state's band edges weren't searched for again with spin–orbit coupling, so its gap with that may be too wide. The ground state's two gaps alone don't show whether spin–orbit coupling has inverted the bands.", "Without spin–orbit coupling, the gap in r²SCAN+rVV10 of a compound of Pb, Bi or Po can be far wider than the real one, as it is in PbTe and Bi₂Te₃.", "With spin–orbit coupling a gap in r²SCAN+rVV10 is usually too narrow, unless the bands are inverted, so it needn't be nearer the real one than the gap without.", "r²SCAN+rVV10 can choose the wrong magnetic order, or give one to a crystal that really has none."], "caution": "Some of these results are doubtful; see the notes after them.", "structure": {"cell": {"a": 14.332, "b": 4.37, "c": 13.321, "beta": 105.26}, "sites": [["Bi", "4i", 0.1246, 0, 0.4314], ["Bi", "4i", 0.323, 0, 0.1575], ["Mn", "2a", 0, 0, 0], ["Te", "2d", 0, 0.5, 0.5], ["Te", "4i", 0.0244, 0, 0.7993], ["Te", "4i", 0.26, 0, 0.6491], ["Te", "4i", 0.3515, 0, 0.9464]], "relaxed_in": "r²SCAN+rVV10", "starting_structure": "a guess, made by putting other elements into another crystal's structure, and relaxing or resizing it with learned potentials"}, "values": {"gap_slope_with_pressure_meV_per_GPa": null, "gap_slope_with_log_volume_eV": null, "least_direct_gap_slope_with_log_volume_eV": null, "log_moment_slope_with_log_volume": 0.09, "hydrostatic_bulk_modulus_GPa": 31.8}, "ground_state": {"method": "r²SCAN+rVV10", "program": "dft", "energy_above_hull_meV_per_atom": 40, "band_gap_eV": 0.91, "band_gap_with_spin_orbit_eV": 0.08, "magnetic_order": "antiferromagnetic"}, "notes_on_the_results": {"notes": ["With 2% less and more volume (steps of 0.02 in ln V), and the shape and atoms relaxed, in the same magnetic order, the pressure changes by +0.68 and −0.59 GPa, which is a bulk modulus of 31.8 GPa. Each 1% of volume changes a by 0.35%, b by 0.25% and c by 0.43%, and the angles too.", "The r²SCAN+rVV10 gap changes by −35 meV when squeezed and by +6 meV when stretched. Those make no single slope. The squeezed side alone gives a dE/d ln V of 1.75 eV and the stretched side 0.28, and neither counts as a result.", "The least direct gap changes by −34 meV when squeezed and by +23 meV when stretched. Those make no single slope. The squeezed side alone gives a dE/d ln V of 1.71 eV and the stretched side 1.16, and neither counts as a result.", "The integral of the spin density's size, which is 0.42 μB per atom, changes by −0.19% when squeezed and by +0.18% when stretched, so d ln m/d ln V is 0.09.", "Spin–orbit coupling more than halves the gap in r²SCAN+rVV10, so these values, which leave it out, may be far off."]}, "run_times": {"this_property": ["r²SCAN+rVV10 relaxation in a fixed cell, 9 runs (24 atoms, 60 k-points, spin-polarised): from 32 s (1 step) to 3.4 min (7 steps) on 16 vCPUs, summing to 16 min.", "r²SCAN+rVV10 single point with band energies, 3 runs (24 atoms, 60 k-points, spin-polarised): from 44 s (bands at 31 k-points) to 61 s (bands at 35 k-points) on 16 vCPUs, summing to 2.8 min.", "Together these used 4.9 vCPU-hours."]}}